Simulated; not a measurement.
{"formula": "CaSnSeS", "space_group": "Pmm2", "property": "Seebeck coefficient against doping and temperature", "of": {"carriers": "holes"}, "method": {"name": "Boltzmann equation at a constant relaxation time, on HSE06's bands with spin–orbit coupling, as our own script fitted them to its levels and r²SCAN's", "program": "The DFT code and BoltzTraP2 26.3.1", "known_error": "In our tests on five undoped semimetals at 300 K, it had the wrong sign in two, and missed the measured coefficients by 8 to 79 μV/K, while it gave another, Fe₂VAl, a false gap of about 1 eV. In later tests with the DFT code on ScAs and WSi₂, whose bands overlap by over 1 eV, it had the right signs, and missed their small coefficients by up to 7 μV/K. In our tests on 16 doped crystals with gaps under 1 eV in r²SCAN, it missed 66 measured coefficients by 20 μV/K in the median, and nine in ten by under 70."}, "notes": ["BoltzTraP2 interpolated the bands from 448 k-points that symmetry leaves distinct, and misses further points near the edges by about 2 meV.", "The undoped values hang on the gap, and the coefficient above all on the assumption that electrons and holes have the same relaxation time.", "Each mass is that of one parabolic band with as many holes and the same conductivity or Seebeck coefficient. Those are of the holes alone, and count the undoped crystal's own among them.", "The values without an axis are for grains of all orientations side by side.", "While one sign of carrier conducts, the coefficient depends on how the relaxation time changes with energy, and not on its length. The second set of values has scattering in proportion to the density of states, which in doped crystals missed measurements by more, nearly always falling short, and sometimes had the wrong sign.", "Doping only moves the Fermi level in the static crystal's bands, which is crude at 10²¹ per cm³. Phonon drag and polarons are left out, and whether the crystal can be so doped or so heated isn't calculated.", "The remaining notes are on the crystal's structure and ground state.", "With spin–orbit coupling a gap in r²SCAN+rVV10 is usually too narrow, so it needn't be nearer the real one than the gap without."], "caution": "Some of these results are doubtful; see the notes after them.", "structure": {"cell": {"a": 4.124, "b": 5.866, "c": 4.182}, "sites": [["Ca", "1a", 0, 0, 0], ["Sn", "1d", 0.5, 0.5, 0.4677], ["Se", "1c", 0.5, 0, 0.497], ["S", "1b", 0, 0.5, 0.033]], "relaxed_in": "r²SCAN+rVV10", "starting_structure": "a calculated one from the Alexandria database"}, "values": {"net_doping_per_cm3": [1e+18, 1e+19, 1e+20, 1e+21], "seebeck_coefficient_microvolt_per_K": {"300 K": [239, 97, 35, null], "600 K": [130, 166, 72, null], "900 K": [71, 169, 114, null]}, "seebeck_coefficient_with_scattering_by_density_of_states_microvolt_per_K": {"300 K": [169, 49, 2, null], "600 K": [104, 96, 7, null], "900 K": [70, 99, 21, null]}, "seebeck_coefficient_by_axis_microvolt_per_K": {"a": {"300 K": [223, 95, 35, null], "600 K": [75, 163, 73, null], "900 K": [-9, 139, 113, null]}, "b": {"300 K": [252, 102, 36, null], "600 K": [232, 176, 76, null], "900 K": [203, 213, 120, null]}, "c": {"300 K": [233, 90, 30, null], "600 K": [50, 150, 63, null], "900 K": [-14, 121, 100, null]}}, "conductivity_over_relaxation_time_1e18_per_ohm_m_s": {"300 K": [0.31, 2.6, 16, null], "600 K": [0.66, 2.4, 16, null], "900 K": [1.6, 2.6, 15, null]}, "conductivity_over_relaxation_time_by_axis_1e18_per_ohm_m_s": {"a": {"300 K": [0.23, 1.7, 11, null], "600 K": [0.49, 1.6, 11, null], "900 K": [1.3, 1.8, 10, null]}, "b": {"300 K": [0.42, 3.8, 26, null], "600 K": [0.8, 3.5, 25, null], "900 K": [1.9, 3.7, 24, null]}, "c": {"300 K": [0.28, 2.3, 12, null], "600 K": [0.68, 2.0, 11, null], "900 K": [1.7, 2.2, 11, null]}}, "undoped_seebeck_coefficient_microvolt_per_K": {"300 K": 56, "600 K": 58, "900 K": 49}, "undoped_seebeck_coefficient_with_scattering_by_density_of_states_microvolt_per_K": {"300 K": 103, "600 K": 64, "900 K": 61}, "undoped_seebeck_coefficient_by_axis_microvolt_per_K": {"a": {"300 K": 30, "600 K": -11, "900 K": -36}, "b": {"300 K": 211, "600 K": 202, "900 K": 194}, "c": {"300 K": -59, "600 K": -32, "900 K": -37}}, "undoped_conductivity_over_relaxation_time_1e18_per_ohm_m_s": {"300 K": 0.066, "600 K": 0.58, "900 K": 1.6}, "undoped_conductivity_over_relaxation_time_by_axis_1e18_per_ohm_m_s": {"a": {"300 K": 0.051, "600 K": 0.46, "900 K": 1.3}, "b": {"300 K": 0.068, "600 K": 0.63, "900 K": 1.8}, "c": {"300 K": 0.079, "600 K": 0.66, "900 K": 1.7}}, "undoped_carriers_of_each_sign_per_cm3": {"300 K": 1.2e+17, "600 K": 1.4e+18, "900 K": 4.5e+18}, "fermi_level_below_the_valence_band_top_eV": {"300 K": [0.0, 0.1, 0.35, null], "600 K": [-0.03, 0.08, 0.34, null], "900 K": [-0.04, 0.04, 0.31, null]}, "conductivity_mass_in_electron_masses": {"300 K": [0.093, 0.11, 0.17, null], "600 K": [0.11, 0.12, 0.18, null], "900 K": [0.13, 0.14, 0.19, null]}, "seebeck_mass_in_electron_masses": {"300 K": [0.14, 0.16, 0.25, null], "600 K": [0.17, 0.18, 0.27, null], "900 K": [0.2, 0.2, 0.3, null]}, "highest_power_factor_over_relaxation_time_1e10_W_per_m_K2_s": {"300 K": 2.7, "600 K": 13, "900 K": 32}, "doping_at_that_power_factor_per_cm3": {"300 K": 2e+20, "600 K": 3e+20, "900 K": 3e+20}, "seebeck_coefficient_at_that_power_factor_microvolt_per_K": {"300 K": 30, "600 K": 65, "900 K": 95}, "with_a_coefficient_of_at_least_100_microvolt_per_K": {"highest_power_factor_over_relaxation_time_1e10_W_per_m_K2_s": {"300 K": 2.6, "600 K": 7.4, "900 K": 26}, "doping_at_that_power_factor_per_cm3": {"300 K": 6e+18, "600 K": 4e+19, "900 K": 2e+20}, "seebeck_coefficient_at_that_power_factor_microvolt_per_K": {"300 K": 128, "600 K": 101, "900 K": 100}}, "gap_of_these_bands_eV": 0.13}, "ground_state": {"method": "r²SCAN+rVV10", "program": "dft", "energy_above_hull_meV_per_atom": 82, "magnetic_order": "none"}, "notes_on_the_results": {"notes": ["The bands are r²SCAN's, corrected by a fit to HSE06's own levels at 70 k-points. Near the edges the fit misses a point that is left out of it by about 3 meV, on average.", "The bands have a gap of 0.13 eV, against a gap of 0.02 eV in r²SCAN with spin–orbit coupling. A narrow gap or an overlap can change much with the method, and these results with it.", "Within 0.3 eV of their top, the valence bands have maxima at a point near k = (0.49, 0.5, 0) (one valley, in one spin–orbit branch), at a point near k = (0.03, 0.5, 0.5) (2 valleys, in one spin–orbit branch, 0.01 eV lower) and at the zone-boundary point k = (0, 0.5, 0.5) (one valley, in one spin–orbit branch, 0.07 eV lower). Here k is in the reciprocal axes of the conventional cell. Valleys with a barrier of under 15 meV between them count as one. Where the coupling parts the spins, a valley that is named for a point may lie beside it.", "The undoped crystal's own electrons and holes change the coefficient by 10 μV/K or more up to 10¹⁸ per cm³ at 600 K and up to 10¹⁹ at 900 K, and the second set's often at heavier doping and lower temperature too. Those values hang on the gap, and on giving electrons and holes the same relaxation time.", "A null Seebeck coefficient at one doping is where the Fermi level would lie over 0.5 eV beyond the gap, which wasn't calculated.", "The highest power factor is sought among the dopings of 10¹⁷ to 10²¹ per cm³ that give the coefficient the carriers' own sign, and leave the Fermi level within 0.5 eV of the gap. At 300, 600 and 900 K it is still rising at one of those limits. At 300, 600 and 900 K its coefficient is under 100 μV/K in size, so the carriers' own conduction of heat would leave a poor thermoelectric.", "The remaining notes are on the crystal's structure and ground state.", "In r²SCAN+rVV10, a gap as narrow as this crystal's is often half the real one, or less."]}, "run_times": {"this_property": ["r²SCAN single point, 2 runs (4 atoms): 7 s (96 k-points) and 10 s (392 k-points) on 4 vCPUs (AMD EPYC).", "r²SCAN single point with band energies, 3 runs (4 atoms, 216 k-points): from 8 s (bands at 11 k-points) to 22 s (bands at 222 k-points) on 4 vCPUs (AMD EPYC), summing to 39 s.", "r²SCAN+SOC single point with band energies, 4 runs (4 atoms, 200 k-points): from 9 s (bands at 80 k-points) to 16 s (bands at 174 k-points) on 16 vCPUs, summing to 51 s.", "r²SCAN+SOC single point with band energies, 4 runs (4 atoms, 200 k-points): from 35 s (bands at 14 k-points) to 39 s (bands at 8 k-points) on 4 vCPUs (Intel Xeon), summing to 2.4 min.", "Gaussian-process model of a hybrid's correction to the bands, 3 runs: 1 to 2 s each on 4 vCPUs (AMD EPYC), summing to 5 s.", "HSE06+SOC single point with band energies, 2 runs (4 atoms, 64 k-points, light settings): 67 s (bands at 20 k-points) and 82 s (bands at 28 k-points) on 16 vCPUs (Intel Xeon).", "BoltzTraP2, band interpolation and Boltzmann transport (4 atoms, 6 bands, 448 irreducible k-points): 23 s on 4 vCPUs (AMD EPYC).", "BoltzTraP2, band interpolation and search for valleys (4 atoms, 6 bands, 448 irreducible k-points): 20 s on 4 vCPUs (AMD EPYC).", "Together these used 70 vCPU-minutes."]}}